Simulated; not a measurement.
{"formula": "La4CoSnBi", "space_group": "Cmcm", "property": "surface energy and work function", "of": {"face": "(0 0 1)", "terminations": ["2 La, with La2CoSnBi at 1.77 Å beneath it as cut", "La2CoSnBi, with 2 La at 1.77 Å beneath it as cut"]}, "method": {"name": "r²SCAN on a slab", "program": "dft", "known_error": "In our r²SCAN tests, work functions were 0.2 eV too low on average and up to 0.7 (37 faces of 16 crystals), and five elements' mean surface energies within 21% of measurement; compounds' are untested."}, "notes": ["The slab has no spin, so any moment that Co would take up at the face is left out.", "The surface stress is rough: in our test on one face of a metal, it went from 0.8 to 1.9 N/m with the mesh and the thickness.", "The cut breaks 9.5 La–La (3.55 to 4.00 Å), 6.3 La–Bi (3.57 to 3.58 Å), 6.3 La–Sn (3.55 to 3.60 Å) and 3.2 La–Co (2.51 Å) bonds per nm², for the two new faces together.", "The slab's two sides differ, so its energy and stress are their means, and any pair of numbers is in the order of the terminations.", "The slab is bare and stoichiometric. A learned potential (PET-OMat) chose its cut and starting positions, from which r²SCAN relaxed it, with its middle held. A reconstruction may have been missed, and no other thickness was tried.", "The values leave out spin–orbit coupling.", "The remaining notes are on the crystal's structure and ground state.", "r²SCAN puts the magnetic metals Cr, Fe and Co too low in energy beside many of their compounds, so one that has been made can seem unstable, most of all where that element is among its competing phases."], "values": {"mean_surface_energy_J_per_m2": 0.83, "work_function_eV": [2.46, 3.75], "mean_tensile_surface_stress_averaged_over_directions_N_per_m": 0.7, "outer_atoms_move_out_from_slab_middle_A": [{"La": -0.02}, {"La": -0.2, "Co": -0.06, "Sn": -0.3, "Bi": -0.2}]}, "structure": {"cell": {"a": 7.086, "b": 17.838, "c": 7.092}, "sites": [["La", "4c", 0, 0.0753, 0.25], ["La", "4c", 0, 0.4197, 0.25], ["La", "8d", 0.25, 0.25, 0], ["Co", "4c", 0, 0.2508, 0.25], ["Sn", "4c", 0, 0.8906, 0.25], ["Bi", "4c", 0, 0.6075, 0.25]], "relaxed_in": "r²SCAN", "starting_structure": "a calculated one from the Alexandria database", "slab": {"atoms": 28, "thickness_A": 14.2, "surface_cell": {"a": 7.09, "b": 9.6, "gamma": 111.7}}}, "ground_state": {"method": "r²SCAN", "program": "dft", "energy_above_hull_meV_per_atom": 14, "magnetic_order": "none"}, "notes_on_the_results": {"notes": ["Another cut of this face gives 0.79 J/m²."]}, "run_times": {"this_property": ["The learned potential PET-OMat, first guess at the structure, which DFT may not use (14 atoms): 11 s on 4 vCPUs (AMD EPYC).", "The learned potential PET-OMat, screening and relaxations of candidate slabs, 4 runs: from 39 s (at most 112 atoms, 1 face) to 3.0 min (at most 112 atoms, 13 faces) on 16 vCPUs (Intel Xeon), summing to 5.9 min.", "r²SCAN relaxation in a fixed cell, 5 runs (cell with vacuum): from 95 s (28 atoms, 36 k-points, 5 steps) to 11 min (56 atoms, 12 k-points, 8 steps) on 16 vCPUs (Intel Xeon), summing to 27 min.", "r²SCAN single point, 9 runs: from 76 s (28 atoms, 64 k-points, cell with vacuum) to 6.6 min (56 atoms, 24 k-points, cell with vacuum) on 16 vCPUs (Intel Xeon), summing to 23 min.", "Together these used 15 vCPU-hours.", "These runs were for 5 cuts of its faces together."]}}